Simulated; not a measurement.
{"formula": "LiCoGaF6", "space_group": "P4_2nm", "property": "altermagnetism and spin splitting", "method": {"name": "r²SCAN+U (U = 2.3 eV on Co)", "program": "dft", "known_error": "Its classing of a given order agreed with a second analysis for all 137 antiferromagnets in our tests, so it is as sure as the calculated order and structure."}, "notes": ["These values belong to the calculated collinear order, which may well not be the real one, and another order would have others.", "In the calculated order, spins are opposed in half of the Co–Co pairs at 4.62 Å and in half at 5.59 Å. The real crystal's pattern can be another.", "The remaining notes are on the crystal's structure and ground state.", "In our tests on five chlorides and bromides, the gap in r²SCAN with a U was up to 1.5 eV too narrow. We have tested no fluoride, whose gap may be several eV too narrow.", "r²SCAN+U can choose the wrong magnetic order, or give one to a crystal that really has none."], "caution": "The crystal's structure or ground state is in some doubt; see the notes after the results.", "structure": {"cell": {"a": 4.622, "c": 9.08}, "sites": [["Li", "2a", 0, 0, 0], ["Co", "2a", 0, 0, 0.3296], ["Ga", "2a", 0, 0, 0.6647], ["F", "4c", 0.1932, 0.1932, 0.5087], ["F", "4c", 0.1912, 0.1912, 0.8224], ["F", "4c", 0.2096, 0.2096, 0.1626]], "relaxed_in": "r²SCAN+U (U = 2.3 eV on Co)", "starting_structure": "a calculated one from the Alexandria database"}, "values": {"is_altermagnet": false, "largest_spin_moment_within_a_sphere_μB": 2.65, "best_other_order_less_best_altermagnet_meV_per_magnetic_atom": -0.7}, "ground_state": {"method": "r²SCAN+U", "program": "dft", "energy_above_hull_meV_per_atom": 0, "magnetic_order": "antiferromagnetic", "kind_of_order_is_decided_in_this_method": false}, "notes_on_the_results": {"notes": ["It isn't an altermagnet, since a translation takes one spin's atoms to the other's, which makes the two spins' bands the same at every k-point. Of the orders that were searched, the best altermagnet lies 0.7 meV per Co higher.", "The remaining notes are on the crystal's structure and ground state.", "The magnetic order is undecided, since the lowest states are too close to rank with confidence."]}}